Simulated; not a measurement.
{"formula": "Pt2ZrGa", "space_group": "Cmcm", "property": "orbital make-up of the electronic states", "method": {"name": "r²SCAN, with Löwdin's projections of the states", "program": "our DFT code", "known_error": "In our tests on 61 crystals, our DFT code and VASP agreed within 0.05 eV on a centre and 1 point on a share nine times in ten, but another choice of orbitals often changes a share by 10 to 60% of itself, and typically moves a centre by 0.1 eV, or by 0.3 for an early metal's d and 0.7 for a metal's p."}, "notes": ["Our DFT code projects the states on free atoms' orbitals, made orthogonal by Löwdin's method, and our own script averages over energy, so counts and shares are approximate.", "A shell's centre is the mean energy of the middle 80% of its filled states, over all its element's atoms, and its marks are the means around their 10% and 90% points. Its count includes its share of the bonds, so a formally empty shell has one too.", "Energies are from the Fermi level, and states are counted down to −12 eV, or −17 for Zr 4d, Ga 4s and Ga 4p. A shell may have gaps between its marks, so its centre is a mean and needn't be a level. Weight in a distant band can pull a mark far out, and the centre too.", "Densities of states are of both spins, and are converged to about 5%, except beside narrow peaks and in dips. Those at the Fermi level are averaged over about 0.1 eV, so beside a steep edge they take in its tail.", "The rest of the states lies in shells that aren't named, such as most elements' outer s, or in no orbital, as between the atoms. Most metals' empty p shells aren't projected on, so their neighbours' counts and shares take in part of that weight.", "These states are calculated without spin–orbit coupling, which would split Pt 5d."], "values": {"filled_shells": {"Pt 5d": {"electrons_per_atom": 8.9, "centre_eV": -3.93, "lower_mark_eV": -5.7, "upper_mark_eV": -2.0}, "Zr 4d": {"electrons_per_atom": 2.9, "centre_eV": -3.1, "lower_mark_eV": -6.3, "upper_mark_eV": -0.7}, "Ga 4s": {"electrons_per_atom": 1.2, "centre_eV": -7.57, "lower_mark_eV": -9.8, "upper_mark_eV": -1.9}, "Ga 4p": {"electrons_per_atom": 2.4, "centre_eV": -4.09, "lower_mark_eV": -7.1, "upper_mark_eV": -0.8}}, "states_at_the_fermi_level_per_eV_per_atom": 0.26, "mean_states_per_eV_per_atom_in_ranges_from_the_fermi_level": {"−1.5 to 0 eV": 0.4, "−0.3 to 0 eV": 0.25, "0 to 0.3 eV": 0.27, "0 to 1.5 eV": 0.57}, "shares_at_the_fermi_level_percent": {"Zr 4d": 38, "Pt 5d": 29, "Ga 4p": 22, "Ga 4s": 2, "the rest": 9}, "states_at_the_fermi_level_per_eV_per_atom_of_its_element": {"Pt 5d": 0.15, "Zr 4d": 0.4, "Ga 4s": 0.025, "Ga 4p": 0.23}}, "structure": {"cell": {"a": 3.653, "b": 10.254, "c": 7.146}, "sites": [["Pt", "8f", 0, 0.1296, 0.0492], ["Zr", "4c", 0, 0.4543, 0.25], ["Ga", "4c", 0, 0.7358, 0.25]], "relaxed_in": "r²SCAN", "starting_structure": "a calculated one from the Alexandria database"}, "ground_state": {"method": "r²SCAN", "program": "our DFT code", "energy_above_hull_meV_per_atom": 34, "magnetic_order": "none"}, "notes_on_the_results": {"notes": ["Within 1.5 eV of the Fermi level the density of states, per eV and atom and averaged over about 0.1 eV, is highest (0.91) at +1.00 eV. Within 1.5 eV of the Fermi level it is lowest (0.24) at −0.30 eV.", "The remaining notes are on the crystal's structure and ground state.", "The crystal lies 34 meV per atom above another structure of this formula, one from our own calculations in space group P6_3/mmc."]}, "run_times": {"this_property": ["Our DFT code, r²SCAN single point with density of states (8 atoms, 500 k-points, 3,249-point k-mesh for the density of states): 25 s on 16 vCPUs (AMD EPYC)."]}}